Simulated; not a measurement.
{"formula": "CdPuO4(OH)2", "space_group": "P1", "property": "effective masses", "method": {"name": "r²SCAN without spin–orbit coupling or phonons, as the bare bands' conductivity masses, averaged over each edge's carriers at 300 K", "program": "The DFT code and BoltzTraP2 26.3.1"}, "notes": ["A carrier's mass is the harmonic mean over directions.", "The distance to the next band is the least at one k-point, among the states within 0.1 eV of the edge.", "Values are capped at 50 mₑ. A heavier mass is only rough, and the interpolation's noise can make it far too light.", "In reality an actinide's 5f bands are much changed by spin–orbit coupling and by correlation, which are left out, so the figures for any edge that is made of them are only a rough guide.", "Coordinates of k are in the reciprocal axes of the conventional cell.", "The remaining notes are on the crystal's structure and ground state.", "Where empty 5f levels set the gap, that in r²SCAN can be far narrower than a hybrid functional's, and we haven't tested it against measurement.", "With spin–orbit coupling a gap in r²SCAN is usually too narrow, so it needn't be nearer the real one than the gap without."], "caution": "Some of these results are doubtful; see the notes after them.", "values": {"electron_mass_mₑ": "over 50", "electron_masses_by_direction_mₑ": {"at 22° from [10−1]": "over 50", "at 18° from b": "over 50", "at 10° from [1−11]": "over 50"}, "electron_density_of_states_mass_mₑ": "over 50", "conduction_bottom_at": "zone-boundary point k = (0.5, 0, 0)", "distance_to_the_next_conduction_band_eV": 0.77, "hole_mass_mₑ": 3.9, "hole_masses_by_direction_mₑ": {"at 7° from [01−1]": 2.0, "at 5° from [1−10]": 3.8, "at 7° from [101]": "over 50"}, "hole_density_of_states_mass_mₑ": 7.9, "effective_density_of_valence_states_at_300_K_per_cm3": 5.6e+20, "valence_top_at": "near k = (0.35, 0.34, −0.16)", "distance_to_the_next_valence_band_eV": 0.04}, "structure": {"cell": {"a": 5.273, "b": 5.405, "c": 5.847, "alpha": 62.08, "beta": 89.26, "gamma": 62.31}, "sites": [["Cd", "1a", 0, 0, 0], ["Pu", "1a", 0.4917, 0.9973, 0.4938], ["O", "1a", 0.0699, 0.513, 0.2076], ["O", "1a", 0.2478, 0.8932, 0.6912], ["O", "1a", 0.4339, 0.8369, 0.2957], ["O", "1a", 0.5874, 0.1103, 0.7129], ["O", "1a", 0.6955, 0.15, 0.2679], ["O", "1a", 0.9042, 0.492, 0.7715], ["H", "1a", 0.8962, 0.5275, 0.2715], ["H", "1a", 0.988, 0.51, 0.9077]], "relaxed_in": "r²SCAN", "starting_structure": "a calculated one from the Alexandria database"}, "ground_state": {"method": "r²SCAN", "program": "dft", "energy_above_hull_meV_per_atom": 149, "magnetic_order": "none"}, "notes_on_the_results": {"notes": ["The conduction band comes within 0.02 eV of its bottom at the zone-boundary point k = (0.5, 0.5, 0) too.", "Electrons, whose edge lies at the zone-boundary point k = (0.5, 0, 0): 370 mₑ at 22° from [10−1], 800 at 18° from b and 1500 at 10° from [1−11], with a harmonic mean of 650. Their band comes within 0.02 eV of that edge at the zone-boundary point k = (0.5, 0.5, 0), where the gap counts as direct. Their density-of-states mass, with all bands and valleys, is 58 mₑ. At the edge's own wavevector, the next band lies 0.97 eV higher. Among the states within 0.1 eV of the edge, that vertical distance falls to about 0.77 eV.", "The valence band comes within 0.02 eV of its top at the zone-boundary point k = (0.5, 0.5, 0) too.", "Holes, whose edge lies at a point near k = (0.35, 0.34, −0.16): 2.03 mₑ at 7° from [01−1], 3.81 at 5° from [1−10] and 54 at 7° from [101], with a harmonic mean of 3.88. Their band comes within 0.02 eV of that edge at the zone-boundary point k = (0.5, 0.5, 0), where the gap counts as direct. Their density-of-states mass, with all bands and valleys, is 7.94 mₑ. At the edge's own wavevector, the next band lies 0.21 eV lower. Among the states within 0.1 eV of the edge, that vertical distance falls to about 0.04 eV.", "HSE06 puts the conduction bottom near k = (0, 0.2, −0.2), so the electrons' masses may differ from these.", "HSE06 puts the valence top near k = (0, 0.2, −0.2), so the holes' masses may differ from these.", "The gap of these bands, 0.76 eV, is well under HSE06's with spin–orbit coupling, 2.15, so their edges may be other states than the real ones, or have other shapes."], "on_the_method": {"known_error": "We have no test on bands as narrow as its electrons' and holes', whose masses depend strongly on the functional, and whose real carriers often hop as small polarons."}}, "run_times": {"this_property": ["r²SCAN single point with band energies, 4 runs (10 atoms, 210 k-points): from 9 s (bands at 226 k-points) to 32 s (bands at 320 k-points) on 16 vCPUs, summing to 62 s.", "r²SCAN single point with band energies, 2 runs (10 atoms, 210 k-points): 17 s (bands at 14 k-points) and 17 s (bands at 1 k-point) on 4 vCPUs (AMD EPYC).", "BoltzTraP2, band interpolation and Boltzmann transport (10 atoms, 3 bands, 488 irreducible k-points): 16 s on 4 vCPUs (AMD EPYC).", "Together these used 20 vCPU-minutes."]}}